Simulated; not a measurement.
{"formula": "Sc5Se5S2", "space_group": "C2/m", "property": "orbital make-up of the electronic states", "method": {"name": "r²SCAN, with Löwdin's projections of the states", "program": "our DFT code", "known_error": "In our tests on 61 crystals, our DFT code and VASP agreed within 0.05 eV on a centre and 1 point on a share nine times in ten, but another choice of orbitals often changes a share by 10 to 60% of itself, and typically moves a centre by 0.1 eV, or by 0.3 for an early metal's d and 0.7 for a metal's p."}, "notes": ["Our DFT code projects the states on free atoms' orbitals, made orthogonal by Löwdin's method, and our own script averages over energy, so counts and shares are approximate.", "A shell's centre is the mean energy of the middle 80% of its filled states, over all its element's atoms, and its marks are the means around their 10% and 90% points. Its count includes its share of the bonds, so a formally empty shell has one too.", "Energies are from the Fermi level, and states are counted down to −17 eV. A shell may have gaps between its marks, so its centre is a mean and needn't be a level. Weight in a distant band can pull a mark far out, and the centre too.", "Densities of states are of both spins, and are converged to about 5%, except beside narrow peaks and in dips. Those at the Fermi level are averaged over about 0.1 eV, so beside a steep edge they take in its tail.", "The rest of the states lies in shells that aren't named, such as most elements' outer s, or in no orbital, as between the atoms. Most metals' empty p shells aren't projected on, so their neighbours' counts and shares take in part of that weight.", "The d shell of Sc is wide enough to take in part of the neighbours' states, so its weight in the filled states and at the Fermi level can be too high.", "These states are calculated without spin–orbit coupling, which would split Se 4p."], "structure": {"cell": {"a": 12.494, "b": 3.724, "c": 11.385, "beta": 104.89}, "sites": [["Sc", "2a", 0, 0, 0], ["Sc", "4i", 0.1099, 0, 0.4147], ["Sc", "4i", 0.3104, 0, 0.1885], ["Se", "2d", 0, 0.5, 0.5], ["Se", "4i", 0.2559, 0, 0.6455], ["Se", "4i", 0.3401, 0, 0.9484], ["S", "4i", 0.0388, 0, 0.7888]], "relaxed_in": "r²SCAN", "starting_structure": "a calculated one from the Alexandria database"}, "values": {"filled_shells": {"Sc 3d": {"electrons_per_atom": 1.7, "centre_eV": null, "lower_mark_eV": null, "upper_mark_eV": -1.3}, "Se 4p": {"electrons_per_atom": 4.8, "centre_eV": -4.21, "lower_mark_eV": -6.0, "upper_mark_eV": -2.5}, "S 3p": {"electrons_per_atom": 4.8, "centre_eV": -4.26, "lower_mark_eV": -5.8, "upper_mark_eV": -2.9}}, "states_at_the_fermi_level_per_eV_per_atom": 0.2, "mean_states_per_eV_per_atom_in_ranges_from_the_fermi_level": {"−1.5 to 0 eV": 0.056, "−0.3 to 0 eV": 0.15, "0 to 0.3 eV": 0.41, "0 to 1.5 eV": 1.28}, "shares_at_the_fermi_level_percent": {"Sc 3d": 87, "Se 4p": 6, "S 3p": 2, "the rest": 5}, "states_at_the_fermi_level_per_eV_per_atom_of_its_element": {"Sc 3d": 0.43, "Se 4p": 0.029, "S 3p": 0.02}}, "ground_state": {"method": "r²SCAN", "program": "our DFT code", "energy_above_hull_meV_per_atom": 74, "magnetic_order": "none"}, "notes_on_the_results": {"notes": ["Part of Sc 3d lies far down, among the s bands, which pull its lower mark down to −10.0 eV, and can pull its centre too, which comes out at −4.10 eV, so neither is given as a value.", "Within 1.5 eV of the Fermi level the density of states, per eV and atom and averaged over about 0.1 eV, is highest (2.16) at +1.30 eV. Unaveraged, it is under 0.002, as in a gap or a very light band, from about −1.48 to −0.88 eV."]}, "run_times": {"this_property": ["Our DFT code, r²SCAN single point with density of states (12 atoms, 400 k-points, 1,944-point k-mesh for the density of states): 68 s on 16 vCPUs (AMD EPYC)."]}}